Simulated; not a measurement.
{"formula": "PbThF6", "space_group": "P2/c", "property": "spin–orbit splittings at the band edges", "method": {"name": "r²SCAN with spin–orbit coupling", "program": "dft", "known_error": "In our tests on 11 semiconductors with no atom heavier than tellurium, r²SCAN's split-off energies were typically 5% under the measured ones (in Carrier and Wei, arXiv:cond-mat/0403409), while its gaps are usually too narrow, and its spin splittings have had only one test against measurement (Sakano et al., arXiv:1205.3005)."}, "notes": ["The bands, and so the gap, were made self-consistent with spin–orbit coupling, with no atom moved.", "The crystal has an inversion, which with time reversal keeps every level twofold, so no band's spins are split.", "The ground state's gap with the coupling is from another run, whose band edges were sought in another way.", "Coordinates of k are in the reciprocal axes of the conventional cell.", "The remaining notes are on the crystal's structure and ground state.", "Without spin–orbit coupling, the gap in r²SCAN+rVV10 of a halide of Tl or Pb is typically about 10% too narrow.", "With spin–orbit coupling a gap in r²SCAN+rVV10 is usually too narrow, so it needn't be nearer the real one than the gap without."], "caution": "The crystal's structure or ground state is in some doubt; see the notes after the results.", "structure": {"cell": {"a": 6.878, "b": 5.253, "c": 8.007, "beta": 120.6}, "sites": [["Pb", "2e", 0, 0.0164, 0.25], ["Th", "2f", 0.5, 0.4716, 0.25], ["F", "4g", 0.181, 0.3266, 0.6968], ["F", "4g", 0.2434, 0.1588, 0.0839], ["F", "4g", 0.3872, 0.2881, 0.4668]], "relaxed_in": "r²SCAN+rVV10", "starting_structure": "a guess, made by putting other elements into another crystal's structure, and relaxing or resizing it with learned potentials"}, "values": {"r²SCAN_gap_without_the_coupling_eV": 6.25, "r²SCAN_gap_with_the_coupling_eV": 5.65, "valence_top_at": "zone-boundary point k = (0.5, 0.5, 0)", "conduction_bottom_at": "near k = (0.08, 0.5, −0.12)", "valence_spin_splitting_meV": 0, "valence_spin_splitting_coefficient_α_eV_Å": 0, "conduction_spin_splitting_meV": 0, "conduction_spin_splitting_coefficient_α_eV_Å": 0}, "ground_state": {"method": "r²SCAN+rVV10", "program": "dft", "energy_above_hull_meV_per_atom": 46, "magnetic_order": "none"}, "notes_on_the_results": {"notes": ["Without the coupling, neither edge is a threefold level that lies clear of the other bands, so no split-off energy is given.", "The remaining notes are on the crystal's structure and ground state.", "The crystal lies 46 meV per atom above another structure of this formula, one from our own calculations in space group Pc."]}, "run_times": {"this_property": ["r²SCAN single point (16 atoms, 36 k-points): 8 s on 4 vCPUs (AMD EPYC).", "r²SCAN single point (16 atoms, 160 k-points): 8 s on 16 vCPUs (AMD EPYC).", "r²SCAN single point with band energies (16 atoms, 36 k-points, bands at 101 k-points): 9 s on 16 vCPUs (AMD EPYC).", "r²SCAN single point with band energies (16 atoms, 36 k-points, bands at 21 k-points): 13 s on 4 vCPUs (AMD EPYC).", "r²SCAN+SOC single point with band energies (16 atoms, 36 k-points, with a search for the band edges over many further k-points): 13 s on 16 vCPUs (AMD EPYC).", "Together these used 9.4 vCPU-minutes."]}}